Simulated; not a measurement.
{"formula": "Li2PaNpO6", "space_group": "R-3", "property": "electric field gradients and quadrupole couplings", "method": {"name": "r²SCAN", "program": "dft", "known_error": "In our tests on 74 crystals, none a known magnet or with a U, 83 quadrupole couplings lay typically 10% from the measured ones, but small ones can be far off, and in four salts with nearly degenerate d orbitals Fe's Mössbauer splittings were mostly 1.6 to 3 times too large."}, "notes": ["The gradients are for atoms at rest. Vzz is the tensor's principal value of largest size. A coupling is the size of eQVzz/h, for the isotope's tabulated quadrupole moment Q (Stone, IAEA, INDC(NDS)-0833, 2021).", "Spin–orbit coupling is left out, which can move the gradients at and beside Pa and Np. In our tests it moved some heavy elements' by next to nothing, and Bi's in Bi₂Se₃ by over half.", "The gradients are those of the magnetic state, whose order, uneven filling of the orbitals or slight distortion can give a site a gradient or an asymmetry that the structure's symmetry forbids. Where it makes a site's atoms differ, the largest is given. An NQR line leaves out the hyperfine field of that order, which would split it.", "The remaining notes are on the crystal's structure and ground state.", "Few compounds of Pa have been made, so a missing competing phase is likelier than usual.", "A partly filled 5f shell has several states in r²SCAN, and a calculation can end in one that is up to 0.1 eV per atom above the lowest, with another gap and another ranking of the magnetic orders.", "The ground state's moments on neptunium are the spins alone, without the orbital moments that spin–orbit coupling brings. The real moments on neptunium, and their order, may be quite different, or they may vanish.", "r²SCAN puts the filled 5f levels of neptunium too high and the empty ones too low, so the real gap may be much wider than r²SCAN's, as it was by 1.5 to 2 eV in our tests of three dioxides.", "The ground state's two gaps alone don't show whether spin–orbit coupling has inverted the bands.", "With spin–orbit coupling a gap in r²SCAN is usually too narrow, unless the bands are inverted, so it needn't be nearer the real one than the gap without.", "r²SCAN can choose the wrong magnetic order, or give one to a crystal that really has none."], "caution": "The crystal's structure or ground state is in some doubt; see the notes after the results.", "structure": {"cell": {"a": 5.399, "c": 15.35}, "sites": [["Li", "6c", 0, 0, 0.225], ["Pa", "3a", 0, 0, 0], ["Np", "3b", 0, 0, 0.5], ["O", "18f", 0.0032, 0.3555, 0.7534]], "relaxed_in": "r²SCAN", "starting_structure": "a calculated one from the Alexandria database"}, "values": {"sites": {"Li": {"Vzz_1e21_V_per_m2": 0.26, "asymmetry": 0.0, "Vzz_axis": "along c", "isotope": "7Li", "quadrupole_coupling_size_MHz": 0.248, "highest_NQR_line_MHz": 0.124}, "Pa": {"Vzz_1e21_V_per_m2": null}, "Np": {"Vzz_1e21_V_per_m2": null}, "O": {"Vzz_1e21_V_per_m2": 1.57, "asymmetry": 0.14, "isotope": "17O", "quadrupole_coupling_size_MHz": 0.974, "highest_NQR_line_MHz": 0.291}}}, "ground_state": {"method": "r²SCAN", "program": "dft", "energy_above_hull_meV_per_atom": 68, "magnetic_order": "ferromagnetic", "kind_of_order_is_decided_in_this_method": false}, "notes_on_the_results": {"notes": ["In 10²¹ V/m², Vzz comes out as −30.2 (asymmetry 0.00) at Pa and +12.6 (asymmetry 0.00) at Np. That isn't given as a value, since the f shell may be partly filled, and this calculation can't be relied on for which of its orbitals are filled.", "The remaining notes are on the crystal's structure and ground state.", "The magnetic order is undecided, since the lowest states are too close to rank with confidence.", "The gap depends on the order: in r²SCAN and on the same k-points, another state, with opposed spins and no net moment, has a gap that is 0.12 eV wider."]}, "run_times": {"this_property": ["r²SCAN single point with electric field gradients (10 atoms, 400 k-points, spin-polarised): 28 s on 16 vCPUs (Intel Xeon)."]}}